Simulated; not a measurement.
{"material": "amorphous Al₆₁P₂₅Si₁₄ oxide", "family": "silicate glasses and oxynitrides", "design": {"base": "Al", "second": "Si", "second_percent": 14, "third": "P", "third_percent": 25, "fourth": null, "fourth_percent": 0, "nitrogen": 0}, "nominal_atomic_percent": {"Al": 21.63, "O": 64.54, "P": 8.87, "Si": 4.96}, "method": "One cell of this glass, which learned potentials quenched from the melt and DFT then relaxed. One cell's values scatter about the glass's. Springs kept the hot anions from pairing. So fast a quench leaves more disorder than a real glass has, and the composition may really crystallise or unmix. VASP then calculated the cells in r²SCAN+rVV10 at one k-point, without spin. A cell counts as relaxed if no force is over 0.15 eV/Å. A learned potential proposes how the ions follow a strain or a field, and directions in which it slides are pinned. That can leave one cell's modulus a fifth too high. The moduli are Voigt's averages, an upper bound. Neighbours are counted within 1.32 times the cation's usual distance to its three nearest anions, and their means are over the cations. The mean bond length averages each kind of bond's median. The formation energy is from the elements' crystals and molecules, whose runs had their own cutoff and k-meshes, with no correction. The electrons' responses are plain r²SCAN's. The spectrum is of independent electrons on a finer mesh, with the empty bands raised by HSE06's shift. Tauc's line is fitted where α is 30,000 to 200,000 per cm, and no gap is given where it ends well below the cells' lowest transitions. The index is at 633 nm, from ε∞ in a finite field, with that spectrum's dispersion.", "check_against_measurements": {"summary": "Against measurements on dense films and bulk glasses of oxides and oxynitrides, this method's mean error, and its root-mean-square error in a change, were: density 1% low and 5% (45 cases); Young's modulus 18% low and 21% (29 cases); index 1% high and 3% (34 cases); dielectric constant κ 3% low and 37% (76 cases); Tauc gap 13% low and 23% (31 cases, and 1 with no value). Over amorphous materials of all sorts, they were 1% high and 2% for 50 bond lengths, and 1% high and 13% for 53 coordination numbers. No formation energy or thermal conductivity was compared.", "properties": {"density": {"bar": "met", "least_change_taken_as_resolved": "12%"}, "Young's modulus": {"bar": "missed, with an error in a change of 21% (23% among films), against a bar of 11% and 64% for predicting no change", "least_change_taken_as_resolved": "26%"}, "refractive index": {"bar": "missed, with an error in a change of 4.1% among films, against a bar of 3.5% and 19% for predicting no change", "least_change_taken_as_resolved": "7%"}, "dielectric constant κ": {"bar": "missed, with an error in a change of 37% (45% among films), against a bar of 15% and 90% for predicting no change", "least_change_taken_as_resolved": "45%"}, "Tauc gap": {"bar": "missed, with an error in a change of 23%, against a bar of 9% and 39% for predicting no change", "least_change_taken_as_resolved": "26%"}, "mean bond length": {"bar": "missed, with an error in a change of 2.7% among films, against a bar of 2% and 22% for predicting no change", "least_change_taken_as_resolved": "4%"}, "mean coordination number": {"bar": "missed, with an error in a change of 13% (15% among films), against a bar of 10% and 69% for predicting no change", "least_change_taken_as_resolved": "17%"}}}, "atoms_in_the_cell": {"Al": 21, "O": 64, "P": 9, "Si": 5}, "density_g_per_cm3": 2.531, "youngs_modulus_gpa": 78.498, "mean_coordination": 4.114, "mean_bond_length_angstrom": 1.685, "formation_energy_ev_per_atom": -2.958, "bulk_modulus_gpa": 49.509, "shear_modulus_gpa": 31.761, "failures": [], "structure_from_the_learned_potential": {"cubic_cell_side_angstrom": 10.949, "positions_angstrom": {"Al": [[8.215, 3.067, 8.14], [4.71, 7.089, 6.307], [6.979, 0.346, 10.61], [1.688, 2.216, 4.013], [9.074, 0.505, 8.522], [8.597, 5.831, 8.007], [8.458, 8.58, 9.451], [0.767, 10.622, 4.354], [0.393, 3.445, 1.377], [6.084, 4.536, 0.881], [8.206, 2.614, 4.418], [10.2, 1.997, 6.074], [2.095, 8.56, 6.514], [10.629, 4.599, 9.596], [4.407, 10.737, 10.915], [1.975, 6.091, 4.679], [1.467, 6.396, 0.337], [2.124, 10.579, 1.792], [5.804, 0.672, 8.04], [8.636, 6.93, 3.322], [5.319, 9.371, 1.977]], "O": [[0.92, 9.501, 2.69], [6.785, 3.447, 4.897], [3.675, 9.812, 1.52], [9.691, 2.131, 7.731], [7.335, 3.727, 1.726], [9.63, 3.278, 1.046], [1.756, 9.653, 5.31], [9.42, 10.432, 7.157], [3.159, 9.385, 7.631], [4.753, 7.55, 8.027], [0.567, 7.541, 1.236], [7.427, 9.879, 5.537], [4.749, 1.281, 6.743], [10.012, 10.178, 4.563], [4.689, 3.713, 6.519], [5.437, 0.772, 9.742], [1.623, 1.147, 9.137], [3.065, 3.258, 9.806], [7.439, 7.742, 4.295], [0.739, 7.916, 7.467], [10.422, 6.209, 8.844], [0.881, 3.344, 2.999], [2.956, 7.045, 5.853], [4.224, 9.284, 9.861], [5.615, 9.889, 7.848], [9.512, 5.581, 3.866], [6.475, 5.953, 10.869], [0.536, 4.873, 0.219], [0.635, 1.408, 5.236], [3.102, 3.632, 1.518], [7.939, 7.35, 8.383], [3.274, 2.38, 4.909], [8.49, 1.923, 2.839], [1.815, 0.692, 3.145], [5.756, 5.839, 5.794], [1.128, 7.224, 3.652], [5.346, 8.486, 5.463], [0.756, 3.667, 8.644], [2.941, 6.081, 1.2], [1.267, 10.621, 0.215], [6.067, 9.727, 3.495], [8.037, 10.328, 9.545], [9.827, 8.126, 2.907], [7.201, 4.293, 7.366], [5.281, 3.267, 0.072], [3.509, 1.22, 0.56], [10.264, 0.641, 9.883], [10.273, 8.577, 9.454], [8.641, 1.222, 5.443], [7.903, 1.642, 0.388], [8.919, 4.337, 9.159], [3.006, 5.169, 3.566], [9.353, 5.658, 6.48], [0.773, 5.087, 5.398], [0.855, 2.102, 0.323], [7.394, 1.496, 8.245], [7.791, 8.145, 0.075], [5.739, 7.772, 1.468], [7.807, 6.449, 1.883], [1.506, 7.21, 9.733], [2.645, 2.56, 7.261], [9.646, 3.426, 5.181], [5.025, 5.088, 2.175], [6.005, 10.489, 0.841]], "P": [[8.336, 2.622, 1.479], [3.854, 2.435, 6.307], [0.283, 7.553, 8.861], [0.361, 8.06, 2.644], [6.563, 8.912, 4.686], [0.715, 0.859, 10.396], [4.449, 9.02, 8.369], [3.52, 5.026, 2.147], [6.955, 7.117, 0.805]], "Si": [[2.0, 2.71, 8.747], [6.176, 4.344, 6.077], [8.922, 10.54, 5.636], [3.787, 2.766, 0.227], [10.119, 5.039, 5.238]]}}, "structure_relaxed_by_dft": {"cubic_cell_side_angstrom": 10.966, "positions_angstrom": {"Al": [[8.229, 3.071, 8.146], [4.714, 7.107, 6.332], [6.993, 0.347, 10.628], [1.69, 2.208, 4.014], [9.092, 0.504, 8.533], [8.622, 5.844, 8.031], [8.476, 8.6, 9.462], [0.756, 10.637, 4.356], [0.388, 3.44, 1.37], [6.097, 4.548, 0.881], [8.228, 2.641, 4.431], [10.22, 1.999, 6.088], [2.089, 8.569, 6.524], [10.644, 4.6, 9.608], [4.413, 10.761, 10.93], [1.986, 6.101, 4.684], [1.46, 6.395, 0.345], [2.118, 10.579, 1.795], [5.819, 0.678, 8.056], [8.646, 6.943, 3.339], [5.322, 9.378, 1.96]], "O": [[0.927, 9.494, 2.69], [6.805, 3.479, 4.894], [3.676, 9.828, 1.519], [9.705, 2.128, 7.742], [7.364, 3.749, 1.708], [9.647, 3.263, 1.03], [1.716, 9.646, 5.317], [9.419, 10.454, 7.154], [3.157, 9.41, 7.625], [4.744, 7.582, 8.048], [0.553, 7.521, 1.259], [7.428, 9.906, 5.518], [4.761, 1.292, 6.763], [10.013, 10.214, 4.548], [4.692, 3.718, 6.499], [5.452, 0.774, 9.759], [1.628, 1.15, 9.153], [3.071, 3.26, 9.828], [7.46, 7.75, 4.325], [0.756, 7.917, 7.495], [10.447, 6.215, 8.865], [0.884, 3.335, 2.992], [2.963, 7.06, 5.862], [4.207, 9.327, 9.862], [5.61, 9.915, 7.861], [9.503, 5.583, 3.889], [6.512, 5.956, 10.887], [0.536, 4.87, 0.214], [0.632, 1.404, 5.24], [3.121, 3.634, 1.529], [7.963, 7.365, 8.395], [3.27, 2.356, 4.928], [8.512, 1.956, 2.85], [1.8, 0.682, 3.144], [5.762, 5.859, 5.822], [1.13, 7.227, 3.665], [5.367, 8.494, 5.487], [0.76, 3.677, 8.652], [2.933, 6.077, 1.208], [1.263, 10.646, 0.222], [6.064, 9.693, 3.487], [8.055, 10.346, 9.563], [9.85, 8.13, 2.94], [7.205, 4.284, 7.377], [5.296, 3.277, 0.077], [3.518, 1.222, 0.56], [10.289, 0.636, 9.887], [10.291, 8.59, 9.46], [8.655, 1.238, 5.446], [7.903, 1.637, 0.413], [8.938, 4.343, 9.161], [3.015, 5.181, 3.567], [9.376, 5.659, 6.506], [0.778, 5.1, 5.403], [0.852, 2.108, 0.309], [7.41, 1.498, 8.264], [7.817, 8.148, 0.064], [5.749, 7.789, 1.427], [7.817, 6.487, 1.895], [1.5, 7.23, 9.77], [2.669, 2.573, 7.283], [9.67, 3.433, 5.205], [5.033, 5.106, 2.168], [6.013, 10.498, 0.833]], "P": [[8.35, 2.63, 1.481], [3.861, 2.438, 6.318], [0.286, 7.559, 8.884], [0.361, 8.059, 2.66], [6.572, 8.914, 4.692], [0.716, 0.863, 10.408], [4.439, 9.054, 8.375], [3.528, 5.03, 2.151], [6.977, 7.131, 0.798]], "Si": [[2.006, 2.717, 8.763], [6.186, 4.36, 6.085], [8.924, 10.568, 5.63], [3.801, 2.771, 0.231], [10.137, 5.046, 5.257]]}}, "run_times": ["melt and quench on the learned potential PET-MAD-S 1.6 (with VASP's single points, to correct its pressure), 6 runs (99 to 104 atoms): 5,764 to 6,288 s each on 4 vCPUs (AMD EPYC).", "r²SCAN+rVV10 relaxation in VASP, 6 runs (99 to 104 atoms): 191 to 401 s each on 16 vCPUs (AMD EPYC, Intel Xeon).", "r²SCAN response to a field in VASP, 4 runs (99 to 104 atoms): 977 to 1,366 s each on 16 vCPUs (AMD EPYC).", "r²SCAN+rVV10 force constants in VASP, 4 runs (99 to 104 atoms): 395 to 667 s each on 16 vCPUs (AMD EPYC, Intel Xeon).", "r²SCAN+rVV10 elastic constants in VASP, 6 runs (99 to 104 atoms): 562 to 1,128 s each on 16 vCPUs (AMD EPYC, Intel Xeon).", "HSE06 levels in VASP, 4 runs (99 to 104 atoms): 111 to 160 s each on 16 vCPUs (AMD EPYC, Intel Xeon).", "r²SCAN optical spectrum in VASP, 4 runs (99 to 104 atoms): 382 to 543 s each on 16 vCPUs (AMD EPYC, Intel Xeon)."]}